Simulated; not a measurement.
{"formula": "Sr2Mg3Au6", "space_group": "R-3c", "property": "Mössbauer parameters", "of": {"nucleus": "197Au"}, "method": {"name": "r²SCAN", "program": "dft", "known_error": "Those of linear gold(I) were 11 to 38% too small, and those of square-planar gold(III) up to 1.9 mm/s off, most of all where the measured one is near zero."}, "notes": ["Spin–orbit coupling is left out, which can move the gradients at and beside Au. In our tests it moved some heavy elements' by next to nothing, and Bi's in Bi₂Se₃ by over half.", "The line was fitted to shifts from −1.47 to +2.45 mm/s, so one outside that range may be further off."], "values": {"sites": {"Au": {"isomer_shift_mm_per_s": null, "quadrupole_splitting_mm_per_s": 1.4, "Vzz_1e21_V_per_m2": 12.8, "asymmetry": 0.46, "Vzz_axis": "at 58° to its shortest bond (to Mg)"}}}, "structure": {"cell": {"a": 8.648, "c": 22.568}, "sites": [["Sr", "12c", 0, 0, 0.0947], ["Mg", "18e", 0.2057, 0, 0.25], ["Au", "36f", 0.0088, 0.3659, 0.3524]], "relaxed_in": "r²SCAN", "starting_structure": "a guess, made by putting other elements into another crystal's structure, and relaxing or resizing it with learned potentials"}, "ground_state": {"method": "r²SCAN", "program": "dft", "energy_above_hull_meV_per_atom": 41, "magnetic_order": "none"}, "notes_on_the_results": {"notes": ["The parameters are for atoms at rest. Velocities are for the γ ray of 77.3 keV. The splitting has the sign of eQVzz, for the ground level's tabulated quadrupole moment Q of +547 mb (Stone, IAEA, INDC(NDS)-0833, 2021).", "At Au the isomer shift comes out as +4.59 mm/s.", "By Löwdin's projections in the DFT code, Au's d orbitals hold 9.78 electrons, and dxy + dx²−y² − (dxz + dyz)/2 − dz² is 0.00, with z along the axis of Vzz. These counts move charge from anions to cations, so they compare only between sites with like neighbours, and to about 0.03 electron. A positive imbalance makes Vzz more positive, but uneven p orbitals, which aren't counted, often outweigh it.", "The isomer shift is against a source in Pt, from the density at the nucleus by a straight line that is fitted to the measured shifts of 12 sites. It misses those by nearly a fifth of their range, so the shift isn't given as a value."]}, "run_times": {"this_property": ["r²SCAN single point with electric field gradients (22 atoms, 432 k-points): 3.0 min on 4 vCPUs (Intel Xeon).", "r²SCAN single point with electric field gradients on a coarser k-mesh as a check (22 atoms, 6×6×6 k-mesh): 50 s on 4 vCPUs (Intel Xeon).", "r²SCAN single point (22 atoms, 6×6×6 k-mesh): 29 s on 16 vCPUs (Intel Xeon).", "Together these used 23 vCPU-minutes."]}}